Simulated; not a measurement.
{"step": "AlH(CH3)2* → Al(CH3)2* + H*", "covered_by": "Ni*, 21 in the cell, or 22.4 a nm²", "face": "NiAl(110)", "about": "Part of a network of reactions for the thermal atomic layer deposition of NiAl on itself. The slab was cut from the crystal at rev-vdW-DF2's lattice (a = 2.881 Å), and is 6.2 Å thick, with its lowest 50% of atoms held and Al and Ni outermost. In rev-vdW-DF2 it had the lowest surface energy of 8 endings of 5 low-index faces that aren't polar, each in its smallest cell, at chemical potentials midway between those of the film's equilibria with its two neighbouring solids. In rev-vdW-DF2's tests of this slab with Cl, CO and an adatom, a finer k-mesh than the energies' moved an energy of adsorption by up to 0.02 eV (1.2%), a wider cell (where the site was the same) by 0.01 eV (1.1%), and more held layers by 0.04 eV (2.9%), where the percentages are of those energies' mean size.", "method": "Plane-wave PAW DFT in our DFT code. rev-vdW-DF2 made the structures and vibrations, from starts that learned potentials proposed, and r²SCAN+rVV10, optB88-vdW and RPBE are single points on those structures. optB88-vdW is close kin to rev-vdW-DF2, so their agreement shows little. RPBE has no dispersion, so it binds large fragments too weakly, to the slab and to each other. A star marks what is adsorbed. Energies are electronic, with no zero-point energy unless they say so. PET-MAD ran with D3 dispersion. The slab is Al32Ni32, with its lowest 32 atoms held, in a cell of 0.94 nm² by 25 Å, with a dipole correction. Its k-mesh is 2×2 shifted for structures and 3×3 for energies, which are extrapolated from a Gaussian smearing of 0.2 eV. Each energy had a search for lower electronic states. rev-vdW-DF2's also tested for a magnet, and the other methods have spin only where it found one. But r²SCAN+rVV10, which favours magnets, was tried with spin on this layer in any case. In a bond or a structure the slab's atoms are marked (s) and the layer's (l), and z is from the slab's highest atom under the layer alone. Atoms count as bonded within 1.22 times the sum of their covalent radii plus 0.1 Å, and hollows of different stacking aren't told apart. Wavenumbers are with the slab held still, so by the reduced mass the stretch of a bond to one of its atoms is too low, by up to about half where that atom is much the lighter. The layer is held still too, so the stretch of a heavy atom's bond to one of its light atoms can be several times too low. The layer serves as the surface. Its atoms stay near their places in the lowest arrangement found in which all touch the slab, and none of the slab's moves by over about 1.8 Å. Each energy is taken against that layer alone. Whatever the equation names is added to the whole layer. Whether such a layer would form, or last at a process's temperature, isn't tested here. Each reactant and product is at its lowest found, in a cell of its own with the whole layer.", "the_layer_alone_in_rev-vdW-DF2": {"copies_by_their_bonds": {"Ni to 1 Al and 1 Ni": 8, "Ni to 2 Al and 1 Ni": 6, "Ni to 1 Al": 4, "Ni to 2 Al and 2 Ni": 2, "Ni to 1 Ni": 1}, "contacts_of_bonding_length_between_copies": {"Ni–Ni": 63}}, "search": "The learned potential PET-MAD began 18 scans and 40 guesses with the bonds half made, and refined the lowest. DFT tried 2 of its lowest paths, and a lower one may exist. Moves between sites are taken to be faster than the step.", "known_errors": ["Against 15 barriers of small molecules on Ru, Rh, Ir and NiAl, derived from measurements (three are those of functionals that match molecular beams, one of them RPBE), the mean absolute error was 0.41 eV (46% of the mean size) in rev-vdW-DF2, 0.50 (55%) in r²SCAN+rVV10, 0.35 (39%) in optB88-vdW and 0.16 (18%) in RPBE. On average rev-vdW-DF2 put the 7 from the gas 0.56 eV (77%) too low, the 5 splittings on the surface 0.29 eV (31%) too low and the 3 recombinations 0.28 eV (22%) too high. In rev-vdW-DF2, 29 differences between them of over 0.2 eV (0.87 on average) were 58% off, and 86% had the right sign. So rev-vdW-DF2 missed our pass mark (0.2 eV and 25%, with differences under 50% off and 85% right in sign). RPBE met it. Trends between faces are barely tested. No measured case had a halogen, a precursor or a large ligand, or was on Mo or a silicide.", "In all 26 whole reactions that were checked against tabulated enthalpies (of metal halides, carbonyls and RuO₄), all four methods put the way from the gaseous precursor to the film too far uphill, by a mean 1.6 to 1.9 eV a molecule (47% to 57% of the mean size). Their spread doesn't show this error, and how it's shared among the steps is unknown.", "That check is of clean faces. Among spectators only two values were checked, water's binding among O on Ru and CO's barrier to burning among O on Rh (with 0.44 of a layer, against the measured 0.5), and the mean absolute error was 0.18 eV (20% of the mean size) in rev-vdW-DF2, 0.33 (37%) in r²SCAN+rVV10, 0.18 (21%) in optB88-vdW and 0.27 (30%) in RPBE. These are too few for a pass.", "A lower arrangement may exist. A fragment that is no step's reactant has seldom had such a start.", "Of 161 random states and tops on covered faces, a search twice as long from another seed found one lower by over 0.1 eV for 29 (18%), by 1.12 eV at most, and only a higher one for 25. It found one for 1 of the 2 that had none.", "In 14 random cases with no spin in the narrower cells, VASP's r²SCAN+rVV10 gave the saddles' heights over their two ends within 0.008 eV of this program's on average (1.0% of their mean size), and 0.04 eV at worst."], "outcome": "The top is a saddle that was converged on DFT's forces, with a negative curvature along its mode. DFT relaxations from its two sides gave the structures before and after it. Those could stop at 0.05 eV/Å, so either may be a shelf and no true minimum.", "top_above_the_reactants_eV": {"covered": {"rev-vdW-DF2": 0.1, "r²SCAN+rVV10": 0.08, "optB88-vdW": 0.28, "RPBE": 0.76, "range": "0.68 eV, 223% of their mean size (0.20 eV without RPBE)"}, "clean": {"rev-vdW-DF2": 0.06, "r²SCAN+rVV10": 0.05, "optB88-vdW": 0.08, "RPBE": 0.06}}, "top_above_the_free_molecule_eV": {"covered": {"rev-vdW-DF2": -2.63, "r²SCAN+rVV10": -3.02, "optB88-vdW": -2.57, "RPBE": -1.8, "range": "1.22 eV, 49% of their mean size (0.45 eV without RPBE)", "signs": "agree"}, "clean": {"rev-vdW-DF2": -1.72, "r²SCAN+rVV10": -2.04, "optB88-vdW": -1.64, "RPBE": -1.01}}, "top_above_the_products_eV": {"covered": {"rev-vdW-DF2": 0.36, "r²SCAN+rVV10": 0.32, "optB88-vdW": 0.3, "RPBE": 0.32, "range": "0.06 eV, 18% of their mean size (0.06 eV without RPBE)"}, "clean": {"rev-vdW-DF2": 0.17, "r²SCAN+rVV10": 0.19, "optB88-vdW": 0.15, "RPBE": 0.17}}, "reaction_energy_eV": {"covered": {"rev-vdW-DF2": -0.26, "r²SCAN+rVV10": -0.25, "optB88-vdW": -0.02, "RPBE": 0.44, "range": "0.70 eV, 289% of their mean size (0.24 eV without RPBE)", "signs": "differ, but only by RPBE's"}, "clean": {"rev-vdW-DF2": -0.1, "r²SCAN+rVV10": -0.14, "optB88-vdW": -0.07, "RPBE": -0.11}}, "rise_of_the_top_from_the_clean_face_eV": {"rev-vdW-DF2": -0.92, "r²SCAN+rVV10": -0.98, "optB88-vdW": -0.92, "RPBE": -0.79, "range": "0.19 eV, 21% of their mean size (0.06 eV without RPBE)", "signs": "agree"}, "rates": {"about": "By transition-state theory, at kT/h over the highest in free energy of the top and the two sides, with no tunnelling, diffusion or count of equivalent paths. Where two fragments meet, a constant is per site, and is to be multiplied by both coverages. The adsorbate's atoms vibrate harmonically on a rigid slab, with imaginary modes and those under 50 cm⁻¹ raised to that, which understates the entropy of what is loosely bound. They leave out the layer's own vibrations and the entropy of its arrangements.", "°C": [200, 300, 400], "forward": {"rev-vdW-DF2_zero_point_change_to_the_top_eV": -0.06, "rev-vdW-DF2_prefactor_over_the_top_at_300_°C_per_s": "7.9e+12", "log10_rate_constant_per_s": {"rev-vdW-DF2": [12.4, 12.6, 12.6], "r²SCAN+rVV10": [12.6, 12.7, 12.8], "optB88-vdW": [10.5, 10.9, 11.3], "RPBE": [5.4, 6.7, 7.7], "range": [7.2, 6.0, 5.1], "range_without_RPBE": [2.1, 1.8, 1.5]}}, "backward": {"rev-vdW-DF2_zero_point_change_to_the_top_eV": -0.05, "rev-vdW-DF2_prefactor_over_the_top_at_300_°C_per_s": "6.0e+11", "log10_rate_constant_per_s": {"rev-vdW-DF2": [8.5, 9.1, 9.5], "r²SCAN+rVV10": [8.8, 9.4, 9.8], "optB88-vdW": [9.1, 9.6, 10.0], "RPBE": [8.9, 9.4, 9.8], "range": [0.6, 0.5, 0.5], "range_without_RPBE": [0.6, 0.5, 0.5]}}, "from_the_gas": {"about": "Of an ideal gas that is trapped at every collision, and then either leaves or takes this step, on 15 sites a nm².", "collisions_per_site_and_s_at_10_Pa": [11000.0, 9600.0, 8900.0], "log10_chance_per_collision": {"rev-vdW-DF2": [0.0, 0.0, 0.0], "r²SCAN+rVV10": [0.0, 0.0, 0.0], "optB88-vdW": [0.0, 0.0, 0.0], "RPBE": [0.0, 0.0, 0.0], "range": [0.0, 0.0, 0.0], "range_without_RPBE": [0.0, 0.0, 0.0]}}}, "in_rev-vdW-DF2": {"apart": {"AlH(CH3)2*": "Al to 6 Ni; C to 1 Ni (×2); H to 1 Ni", "Al(CH3)2*": "Al to 4 Ni; C to 1 Ni", "H*": "H to 3 Ni"}, "along_the_path": {"before": {"eV_against_the_top_on_the_structures_mesh": -0.03, "parting_Al1–H10_Å": 1.89, "bonded": "Al to 6 Ni; C to 1 Ni (×2); H to 1 Ni (×2)"}, "top": {"eV_against_the_top_on_the_structures_mesh": 0.0, "parting_Al1–H10_Å": 2.04, "bonded": "Al to 6 Ni; C to 1 Ni (×2); H to 1 Ni (×2)"}, "after": {"eV_against_the_top_on_the_structures_mesh": -0.3, "parting_Al1–H10_Å": 3.65, "bonded": "Al to 6 Ni; C to 1 Ni (×2); H to 1 Ni; H to 3 Ni"}}, "at_the_top": {"bonds_to_the_slab_Å": {"Al1–Ni(l)": [2.48, 2.5, 2.55, 2.57, 2.57, 2.72], "C2–Ni(l)": [2.11], "C6–Ni(l)": [2.21], "H7–Ni(l)": [1.8], "H10–Ni(l)": [1.52]}, "own_bonds_Å": {"Al1–C2": 2.08, "Al1–C6": 2.05}, "bader_charge_e": 0.56, "bader_charges_e": {"Al1": 2.15, "C2": -0.68, "C6": -0.7}, "work_function_eV": {"the_layer_alone": 5.3, "with_it": 4.54}, "wavenumbers_cm-1": "335i 89 109 128 162 177 202 222 241 287 470 507 519 529 599 622 691 1198 1248 1296 1322 1383 1412 1724 2578 2707 2920 2939 3009 3013", "moment_of_the_cell_μB": {"the_layer_alone": 1.29, "with_it": 0}, "structure_Å": "Al1 0.00 0.00 3.51; C2 -0.85 -1.51 4.67; H3 -1.16 -2.58 4.47; H4 -1.65 -1.05 5.25; H5 0.04 -1.66 5.31; C6 -0.44 1.71 4.54; H7 -0.77 2.75 4.21; H8 0.52 1.95 5.03; H9 -1.18 1.43 5.31; H10 1.89 -0.69 3.87; Ni(l) -1.10 2.27 2.51; Ni(l) 0.64 1.09 1.35; Ni(l) 0.64 -1.22 1.37; Ni(l) 2.37 -0.18 2.52; Ni(l) -1.42 0.02 1.49; Ni(l) -1.31 -2.05 2.67"}}, "doubts": ["Some of these results are doubtful; see the notes after them."], "notes_on_the_results": {"doubts": ["AlH(CH3)2* moves distant atoms of the slab or the layer by up to 0.41 Å, so its energy may include a change of the face itself.", "AlH(CH3)2* has a moment in r²SCAN+rVV10 that differs from rev-vdW-DF2's by over 2 μB, so that energy may include the slab's own magnetism.", "AlH(CH3)2* had the program's warning on its electronic state: unconfirmed state.", "In rev-vdW-DF2 1 of 5 starts of AlH(CH3)2* didn't stay as they were. The lowest of those became Al(CH3)2* + H*, 0.47 eV below the given state, which may be short-lived.", "On PET-MAD 87 of 112 starts of AlH(CH3)2* broke up, so it may split as it lands. Its state is only the lowest that stayed whole.", "Al(CH3)2* has a moment in r²SCAN+rVV10 that differs from rev-vdW-DF2's by over 2 μB, so that energy may include the slab's own magnetism.", "In rev-vdW-DF2 1 of 5 starts of Al(CH3)2* didn't stay as they were. The lowest of those became Al(CH3)* + CH3*, 0.11 eV below the given state, which may be short-lived.", "H* has a moment in r²SCAN+rVV10 that differs from rev-vdW-DF2's by over 2 μB, so that energy may include the slab's own magnetism.", "The top has a moment in r²SCAN+rVV10 that differs from rev-vdW-DF2's by over 2 μB, so that energy may include the slab's own magnetism.", "The layer alone has a moment in r²SCAN+rVV10 and RPBE that differs from rev-vdW-DF2's by over 2 μB, so that energy may include the slab's own magnetism.", "The layer alone had the program's warning on its electronic state: unconfirmed state."]}, "run_times": ["a search for a fragment's layers with the learned potential PET-MAD (86 atoms): 1,406 s on 16 vCPUs (AMD EPYC).", "anneals by molecular dynamics, and relaxations with a learned potential, and not DFT (85 atoms): 86 s on one shared H100.", "relaxations with a learned potential, and not DFT (85 atoms): 1 s on one shared H100.", "rev-vdW-DF2 relaxation of a slab in our DFT code, 5 runs (85 atoms): 142 to 220 s each on 16 vCPUs (AMD EPYC).", "rev-vdW-DF2 single point on a slab in our DFT code, with a search for lower electronic states, 4 runs (85 to 95 atoms): 182 to 508 s each on 16 vCPUs (AMD EPYC, Intel Xeon).", "a search for a fragment's poses with the learned potential PET-MAD (95 atoms): 1,289 s on 16 vCPUs (AMD EPYC).", "a search for a step's saddles with the learned potential PET-MAD (95 atoms): 1,417 s on 16 vCPUs (Intel Xeon).", "rev-vdW-DF2 search for a saddle and its ends in our DFT code, with the learned potential PET-MAD choosing the steps (95 atoms): 784 s on 16 vCPUs (AMD EPYC).", "r²SCAN+rVV10 single point on a slab in our DFT code, with a search for lower electronic states, 3 runs (85 to 95 atoms): 211 to 1,963 s each on 16 vCPUs (AMD EPYC, Intel Xeon).", "optB88-vdW single point on a slab in our DFT code, with a search for lower electronic states, 2 runs (85 to 95 atoms): 72 to 643 s each on 16 vCPUs (AMD EPYC).", "RPBE single point on a slab in our DFT code, with a search for lower electronic states, 2 runs (85 to 95 atoms): 66 to 316 s each on 16 vCPUs (AMD EPYC, Intel Xeon).", "rev-vdW-DF2 force constants of an adsorbate by finite differences in our DFT code, 2 runs (95 atoms): 1,228 to 1,277 s each on 16 vCPUs (Intel Xeon)."]}